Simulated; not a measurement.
{"formula": "Ca2Ag2Al", "space_group": "Immm", "property": "plasma frequency and Fermi velocity", "method": {"name": "r²SCAN", "program": "The DFT code and BoltzTraP2 26.3.1", "known_error": "In our tests on 28 metals, its plasma frequencies missed the measured ones by 13% in the median and were mostly too high, most of all in the magnets Fe and FeSn, at 1.7 and 2.6 times the measured."}, "notes": ["BoltzTraP2 interpolated the bands from 298 irreducible k-points. The sums over the Fermi surface are at 300 K, without spin–orbit coupling. The plasma frequency is Drude's, unscreened. All electrons are taken to have one mean free path λ, which isn't calculated. Correlations that make electrons heavier are left out."], "values": {"plasma_frequency_eV": 4.32, "rms_fermi_velocity_1e5_m_per_s": 6.57, "resistivity_times_mean_free_path_1e-16_ohm_m2": 19.0, "lowest_plasma_frequency_eV": 2.83, "highest_plasma_frequency_eV": 5.63, "resistivity_times_mean_free_path_along_best_axis_1e-16_ohm_m2": 12.4, "resistivity_times_mean_free_path_along_worst_axis_1e-16_ohm_m2": 35.9}, "structure": {"cell": {"a": 4.466, "b": 5.848, "c": 9.167}, "sites": [["Ca", "4i", 0, 0, 0.3023], ["Ag", "4g", 0, 0.2574, 0], ["Al", "2b", 0, 0.5, 0.5]], "relaxed_in": "r²SCAN", "starting_structure": "a calculated one from the Alexandria database"}, "ground_state": {"method": "r²SCAN", "program": "dft", "energy_above_hull_meV_per_atom": 0, "magnetic_order": "none"}, "notes_on_the_results": {"notes": ["The plasma frequency is 5.63 eV along a, 4.04 along b and 2.83 along c, with a root mean square of 4.32. On their own k-mesh, these sums have 0.40 states per eV and atom at the Fermi level.", "The resistivity times λ is 12.4 × 10⁻¹⁶ Ω m² along a, 20.2 along b and 35.9 along c, with a harmonic mean of 19.0."]}, "run_times": {"this_property": ["r²SCAN single point with band energies, 2 runs (5 atoms, 432 k-points): 13 s (bands at 136 k-points) and 22 s (bands at 298 k-points) on 4 vCPUs (AMD EPYC).", "r²SCAN single point with band energies (5 atoms, 432 k-points, bands at 320 k-points): 11 s on 16 vCPUs (AMD EPYC).", "BoltzTraP2, band interpolation and Boltzmann transport, 2 runs (5 atoms, 5 bands): 9 s (136 irreducible k-points) and 10 s (298 irreducible k-points) on 4 vCPUs (AMD EPYC).", "Together these used 6.5 vCPU-minutes."]}}